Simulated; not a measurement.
{"material": "amorphous Sb₄₉In₁₉Te₃₂", "nominal_atomic_percent": {"In": 19.0, "Sb": 49.0, "Te": 32.0}, "how_its_cells_were_made": "A learned potential (a NEP) cooled 6 melts of about 100 atoms (starting temperature 1200 K) at 2.1 to 6.3 K/ps, under 0.3 GPa, and another, PET-MAD, annealed them. VASP, in r²SCAN+rVV10 without spin, then relaxed each glass's atoms and volume at 0 K. The melts were cooled under a load, which was chosen to bring six trial glasses near their measured densities. So fast a quench leaves more disorder than a real glass has, and the composition may really crystallise or unmix.", "remarks": ["Some of these results are doubtful; see the notes after them."], "cell": "Number 4 of 5. One cell's values scatter about the glass's.", "atoms_in_the_cell": {"In": 19, "Sb": 49, "Te": 32}, "structure": {"method": "A learned potential's quench, last relaxed in r²SCAN+rVV10 by our DFT code.", "cubic_cell_side_angstrom": 14.863, "positions_angstrom": {"In": [[14.21, 11.21, 7.46], [12.76, 4.85, 2.43], [7.09, 12.86, 4.18], [0.39, 0.31, 10.57], [4.18, 0.12, 2.08], [1.41, 8.49, 10.65], [9.68, 12.01, 7.71], [9.98, 13.71, 1.32], [4.02, 10.58, 9.0], [7.26, 12.46, 13.82], [11.18, 8.76, 8.87], [6.94, 6.39, 9.58], [10.32, 0.32, 10.29], [0.64, 10.87, 1.75], [1.31, 5.8, 1.21], [6.61, 3.03, 4.89], [11.77, 10.29, 4.25], [5.09, 14.64, 7.31], [13.01, 2.21, 1.3]], "Sb": [[7.66, 2.6, 0.44], [8.78, 7.12, 1.99], [11.55, 7.24, 11.29], [3.99, 3.48, 6.29], [0.63, 0.48, 6.33], [10.84, 12.93, 12.1], [1.28, 2.75, 13.94], [4.88, 8.21, 6.74], [5.53, 6.3, 14.45], [14.4, 4.74, 11.34], [8.86, 2.64, 8.23], [5.68, 1.66, 13.37], [2.81, 11.76, 5.29], [1.05, 2.98, 7.71], [12.86, 2.25, 13.24], [5.93, 2.78, 9.3], [12.35, 5.57, 14.39], [8.74, 8.77, 5.06], [11.07, 2.25, 6.34], [10.51, 10.35, 14.64], [2.17, 0.29, 12.88], [13.66, 2.53, 9.53], [12.32, 4.46, 7.67], [4.78, 10.06, 12.86], [3.67, 7.52, 1.39], [13.66, 8.11, 14.72], [3.31, 5.23, 4.17], [2.45, 9.43, 14.48], [0.98, 6.42, 5.52], [2.93, 8.92, 4.72], [1.67, 3.45, 2.76], [9.5, 5.67, 14.41], [12.9, 14.24, 3.81], [7.82, 4.99, 6.83], [7.97, 13.62, 9.45], [11.22, 8.59, 1.91], [10.25, 6.31, 5.99], [5.91, 4.43, 1.77], [7.05, 8.67, 0.31], [13.28, 14.32, 12.61], [1.16, 7.06, 13.38], [0.38, 13.39, 14.5], [2.36, 4.34, 11.78], [5.38, 0.1, 10.18], [5.4, 9.2, 2.97], [6.48, 7.06, 4.63], [10.15, 2.61, 12.12], [3.69, 2.7, 0.79], [3.46, 12.16, 11.33]], "Te": [[10.37, 4.64, 10.04], [6.97, 0.89, 2.68], [8.1, 11.57, 1.56], [3.98, 5.93, 8.07], [14.49, 11.73, 4.66], [0.22, 0.26, 1.99], [14.42, 7.2, 3.17], [0.88, 11.13, 11.69], [14.23, 3.93, 5.4], [4.81, 13.68, 14.31], [6.46, 4.13, 11.7], [2.99, 2.18, 9.96], [8.48, 9.29, 7.89], [10.23, 4.52, 3.83], [12.64, 9.71, 12.65], [12.34, 12.21, 1.3], [7.7, 0.58, 6.37], [10.28, 12.61, 5.02], [9.12, 14.65, 13.65], [4.32, 8.11, 10.84], [12.07, 11.49, 9.34], [12.06, 0.1, 8.02], [5.44, 11.82, 6.77], [14.65, 6.66, 9.27], [10.72, 1.12, 2.73], [7.66, 11.37, 11.2], [1.6, 9.51, 7.87], [3.31, 0.65, 5.13], [12.75, 8.65, 6.51], [8.99, 7.78, 12.52], [3.6, 12.16, 2.58], [1.24, 13.49, 8.38]]}}, "density": {"method": "The volume that VASP's r²SCAN+rVV10 gave after the learned potential's quench.", "known_error": "It was about 4% under the measured density in 32 chalcogenide glasses and films.", "g_per_cm3": 6.19}, "thermal_conductivity": {"method": "Calculated by the harmonic theory of Allen and Feldman, in r²SCAN+rVV10 without spin, by our plane-wave PAW DFT code. That relaxed the cell's atoms again at its volume, to 0.003 eV/Å, and found its force constants by perturbation theory, at 300 eV and Γ. They were interpolated to 4×4×4 wavevectors. The long-ranged forces of the Born charges are left out in this cell, where the filled and empty levels at that k-point, which may be a defect's, lie within 0.5 eV, and the levels there are smeared by 0.05 eV. A mode's diffusivity sums its couplings to the others by the heat flux, and we gave that sum's delta function a Gaussian's standard deviation of 0.28 meV, which is four spacings of the lower half of the modes. The modes have Bose–Einstein statistics, and the structure is frozen at every temperature. Anharmonicity, the long free paths of sound waves, any electrons' heat and a film's interfaces are left out.", "known_error": "It usually reads low, and it failed its check on changes. For about 35 chalcogenide glasses and films at room temperature, it gave a median of about 0.75 of the measured value, and 0.6 to 1.15 for eight in ten. Most bulk selenides read about 0.7, as did Ge₂Sb₂Te₅, the best-measured film, while one laboratory's films and two Te-rich glasses mostly read high. It followed the changes among bulk Ge–Ga–Se glasses, but among like tellurides it did worse than assuming none. Other temperatures are unchecked, and many such glasses soften or crystallise below 600 K.", "at_300_k_w_per_m_k": 0.173, "along_x_y_and_z_at_300_k_w_per_m_k": [0.171, 0.166, 0.183], "by_temperature_w_per_m_k": {"100 K": 0.162, "150 K": 0.169, "200 K": 0.171, "250 K": 0.172, "300 K": 0.173, "400 K": 0.174, "500 K": 0.174, "600 K": 0.174}}, "notes_on_the_results": {"remarks": ["5 of the 6 melts showed Bragg peaks at first, and ended amorphous only when cooled again, faster.", "1 of the 6 melts ended with crystallites or stacked layers, and is left out."]}, "run_times": ["r²SCAN+rVV10 relaxation, perturbation theory and Allen–Feldman sums in our DFT code (100 atoms): 3,411 s on 16 vCPUs (AMD EPYC)."]}